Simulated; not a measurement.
{"material": "amorphous Hf₀.₆Al₀.₄O₁.₈ on AlGaAs₂", "family": "amorphous insulators on silicon, germanium and other cubic channels", "design": {"channel": "AlGaAs2", "host": "Hf", "guest": "Al", "share": 0.4, "nitrogen": 0}, "what": "band alignment of amorphous Hf₀.₆Al₀.₄O₁.₈ and AlGaAs₂(001), as the mean of 10 stacks", "method": "A stack is periodic, with two abrupt interfaces on AlGaAs₂(001), and has no native oxide, interlayer, hydrogen or fixed charge. Both of the channel's faces end in Al and Ga. The insulator has just enough extra anions to take the electrons of the faces' cut bonds. The channel is an unstrained, ordered cell of eight atoms, and not a random alloy. The insulator was melted and quenched between the faces by the learned potential PET-MAD, with every mass set to 25 u, under restraints that keep the channel whole, its back bonds free of anions, the anions apart and the film unpolarised. Then r²SCAN relaxed it for up to about eight steps at one k-point, with the channel's inner planes held, and lined up the two sides by the potentials at their atoms. The insulator's edges are medians over 6 cells of the glass alone, which PET-MAD quenched and r²SCAN relaxed. They are from PBE0 with 1/ε∞ of exact exchange, in one snapshot of PET-MAD's zero-point and 300 K vibrations. The channel's edges are HSE06's at r²SCAN's lattice, with the valence edge raised as spin–orbit coupling raises r²SCAN's. The code is our DFT code, but for the channel's lattice and spin–orbit shift and the glass's ε∞, which are VASP's. The optical permittivity is from r²SCAN in VASP.", "check_against_measurements": {"summary": "This method failed its check, against internal photoemission from one group on 12 channels and photoemission from seven groups on silicon. Between channels, a change in the insulator's conduction edge over the channel's valence edge was 0.68 eV off (root mean square), where 0.5 was allowed and predicting no change gives 0.70. A change of insulator was 0.69 eV off for electrons, against 0.64, and 0.87 for holes, against 0.92. Without silica, both were about twice as far off as predicting no change. Against internal photoemission, the conduction edges of insulators other than silica lay 0.5 eV too low on silicon, on average, and 0.5 eV too high on germanium. Barriers for holes were 0.7 eV too high on average, and Al₂O₃'s and HfO₂'s on silicon 0.9 to 2.3 eV too high. Nine of the alloy channels weren't compared, SiGe among them. The channel's gap, which the barrier for electrons subtracts, is unchecked, as are the density, the permittivity and the bonds.", "properties": {}}, "caveats": ["The potential feels no long-range field, and it sets where the ions near the interface end up, and so the interface's dipole. Melting eight pairs again in r²SCAN moved their mean barriers by up to 0.7 eV, and the standard errors leave that out.", "A stack has a gap if r²SCAN gives it over 0.3 eV at its one k-point. The others are averaged in, and the mean is unsound if they are the majority.", "By our own rule, a cell is partly crystallised if its cations' strongest Bragg peak is over half a perfect crystal's. Glassy ones have 0.15 to 0.4 of it, and some lie between.", "The hybrid's gaps of these glasses can miss those of real films by about 2 eV either way. Silica's is 9.9 eV against a measured 8.9 (Afanas'ev and Stesmans, 2000)."], "percent_of_stacks_with_a_gap": 100.0, "channel_gap_ev": 1.736, "values": {"electron_barrier_ev": 1.613, "hole_barrier_ev": 3.233, "insulator_gap_ev": 6.581, "density_g_cm3": 6.799, "optical_permittivity": 3.499}, "standard_errors_of_sampling": {"electron_barrier_ev": 0.117, "hole_barrier_ev": 0.113, "insulator_gap_ev": 0.091, "density_g_cm3": 0.069, "optical_permittivity": 0.038}, "standard_deviation_between_stacks_ev": 0.307, "with_the_glass_edges_from": {"r2scan": {"electron_barrier_ev": 0.888, "hole_barrier_ev": 2.024}, "hse06": {"electron_barrier_ev": 1.235, "hole_barrier_ev": 2.771}, "dielectric_dependent_pbe0_at_rest": {"electron_barrier_ev": 1.722, "hole_barrier_ev": 3.398}}, "partly_crystallised_but_counted_with_the_rest": {"stacks": "0 of 10", "cells_of_the_glass": "0 of 6"}, "definitions": "The barrier for holes is the channel's valence edge less the insulator's, and that for electrons is the insulator's conduction edge less the channel's. By our own rule, the glass's valence edge passes over one filled level for every 20 anions, which in oxides usually puts it 0.2 to 0.7 eV under the highest, and with nitrogen can put it further. Its conduction edge passes over up to as many empty levels that are spread over fewer than ten atoms.", "run_times": ["r²SCAN and HSE06 on the channel's crystal in our DFT code (8 atoms): 41 s on 16 vCPUs (AMD EPYC).", "melt, quench and vibrations of the glass with PET-MAD, 6 runs (112 atoms): 1,629 to 2,533 s each on 4 vCPUs (AMD EPYC).", "r²SCAN relaxation of the glass in our DFT code, 6 runs (112 atoms): 223 to 724 s each on 16 vCPUs (AMD EPYC, Intel Xeon).", "levels of the glass in our DFT code, once with HSE06 and twice with dielectric-dependent PBE0, 6 runs (112 atoms): 414 to 774 s each on 16 vCPUs (AMD EPYC, Intel Xeon).", "melt and quench of the insulator on the channel with PET-MAD, 10 runs (240 atoms): 598 to 1,535 s each on 16 vCPUs (AMD EPYC, Intel Xeon).", "r²SCAN relaxation of the stack in our DFT code, 10 runs (240 atoms): 207 to 866 s each on 16 vCPUs (AMD EPYC, Intel Xeon)."]}